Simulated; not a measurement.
{"step": "HfI4* + SiCl3* → HfI3* + SiCl3I*", "face": "HfSi(210)", "about": "Part of a network of reactions for the thermal atomic layer deposition of HfSi on itself. The slab was cut from the crystal at rev-vdW-DF2's lattice (a = 6.878, b = 3.778, c = 5.234 Å), and is 6.0 Å thick, with its lowest 42% of atoms held and Si outermost. In rev-vdW-DF2 it had the lowest surface energy of 39 endings of 9 low-index faces that aren't polar, each in its smallest cell, at chemical potentials midway between those of the film's equilibria with its two neighbouring solids. In rev-vdW-DF2's tests of this slab with Cl, CO and an adatom, a finer k-mesh than the energies' moved an energy of adsorption by up to 0.004 eV (0.2%), a wider cell (where the site was the same) by 0.009 eV (0.5%), and more held layers by 0.07 eV (4.1%), where the percentages are of those energies' mean size.", "method": "Plane-wave PAW DFT in our DFT code. rev-vdW-DF2 made the structures and vibrations, from starts that learned potentials proposed, and r²SCAN+rVV10, optB88-vdW and RPBE are single points on those structures. optB88-vdW is close kin to rev-vdW-DF2, so their agreement shows little, and RPBE has no dispersion, so it binds large fragments too weakly. A star marks what is adsorbed. Each fragment is alone in its cell on a clean face, where a film that grows is crowded and rough. Energies are electronic, with no zero-point energy unless they say so. The slab is Hf24Si24, with its lowest 20 atoms held, in a cell of 1.07 nm² by 25 Å, with a dipole correction. Its k-mesh is 2×2 shifted for structures and 3×3 for energies, which are extrapolated from a Gaussian smearing of 0.2 eV. Each energy had a search for lower electronic states. rev-vdW-DF2's also tested for a magnet, and the other methods have spin only where it found one. Wavenumbers are with the slab held still, so by the reduced mass the stretch of a bond to one of its atoms is too low, by up to about half where that atom is much the lighter. Reactants and products are each at their lowest found, and apart, from runs that aren't among those timed here. For a metal complex that any cycle doses, a whole silane, H2, O2, O3 and N2O, that is only among the forms in which it lands from the gas. Atoms count as bonded within 1.22 times the sum of their covalent radii plus 0.1 Å, and hollows of different stacking aren't told apart.", "search": "The learned potential PET-MAD began 18 scans and 40 guesses with the bonds half made, and refined the lowest, which it also tried at 24 other places. Another learned potential climbed from 32 copies of the lowest tops. DFT tried 1 of the lowest paths, and a lower one may exist. Moves between sites and conformers are taken to be faster than the step. One calculator jumped between all these structures, which is the likely cause of any warning on its trajectory's energy.", "known_errors": ["Against 15 barriers of small molecules on Ru, Rh, Ir and NiAl, derived from measurements (three are those of functionals that match molecular beams, one of them RPBE), the mean absolute error was 0.41 eV (46% of the mean size) in rev-vdW-DF2, 0.50 (55%) in r²SCAN+rVV10, 0.35 (39%) in optB88-vdW and 0.16 (18%) in RPBE. On average rev-vdW-DF2 put the 7 from the gas 0.56 eV (77%) too low, the 5 splittings on the surface 0.29 eV (31%) too low and the 3 recombinations 0.28 eV (22%) too high. In rev-vdW-DF2, 29 differences between them of over 0.2 eV (0.87 on average) were 58% off, and 86% had the right sign. So rev-vdW-DF2 missed our pass mark (0.2 eV and 25%, with differences under 50% off and 85% right in sign). RPBE met it. Trends between faces are barely tested. No measured case had a halogen, a precursor or a large ligand, or was on Mo or a silicide.", "In all 26 whole reactions that were checked against tabulated enthalpies (of metal halides, carbonyls and RuO₄), all four methods put the way from the gaseous precursor to the film too far uphill, by a mean 1.6 to 1.9 eV a molecule (47% to 57% of the mean size). Their spread doesn't show this error, and how it's shared among the steps is unknown.", "A random 162 steps were searched again on PET-MAD alone, about three times as hard and from another seed. In rev-vdW-DF2 its top was over 0.1 eV lower (about 14% of a typical barrier) in 24, and that much higher in 11. Only 10 of the lower ones were converged saddles that lead to the products, and those were at most 0.5 eV lower.", "As a test of the program alone, VASP made r²SCAN+rVV10 single points on the same structures for 1099 steps of smaller fragments without spin. Its barriers differed from our DFT code's by a mean 0.004 eV (0.6% of their mean size), and by at most 0.03."], "outcome": "The top is a saddle that was converged on DFT's forces, with a negative curvature along its mode. DFT relaxations from its two sides gave the structures before and after it. Those could stop at 0.05 eV/Å, so either may be a shelf and no true minimum.", "top_above_the_reactants_eV": {"rev-vdW-DF2": 1.69, "r²SCAN+rVV10": 1.8, "optB88-vdW": 1.63, "RPBE": 1.77, "range": "0.17 eV, 10% of their mean size (0.17 eV without RPBE)"}, "rates": {"about": "By transition-state theory, at kT/h over the highest in free energy of the top and the two sides, with no tunnelling, diffusion or count of equivalent paths. Where two fragments meet, a constant is per site, and is to be multiplied by both coverages. The adsorbate's atoms vibrate harmonically on a rigid slab, with imaginary modes and those under 50 cm⁻¹ raised to that, which understates the entropy of what is loosely bound.", "°C": [200, 300, 400], "forward": {"rev-vdW-DF2_zero_point_change_to_the_top_eV": 0.0, "rev-vdW-DF2_prefactor_over_the_top_at_300_°C_per_s": "3.1e+12", "log10_rate_constant_per_s": {"rev-vdW-DF2": [-5.5, -2.3, -0.1], "r²SCAN+rVV10": [-6.7, -3.4, -1.0], "optB88-vdW": [-4.9, -1.8, 0.3], "RPBE": [-6.4, -3.1, -0.8], "range": [1.8, 1.6, 1.3], "range_without_RPBE": [1.8, 1.6, 1.3]}}, "backward": {"rev-vdW-DF2_zero_point_change_to_the_top_eV": 0.0, "rev-vdW-DF2_prefactor_over_the_top_at_300_°C_per_s": "2.2e+12", "log10_rate_constant_per_s": {"rev-vdW-DF2": [4.8, 6.1, 7.1], "r²SCAN+rVV10": [3.8, 5.3, 6.4], "optB88-vdW": [5.6, 6.7, 7.6], "RPBE": [2.6, 4.3, 5.5], "range": [3.0, 2.4, 2.1], "range_without_RPBE": [1.8, 1.4, 1.2]}}}, "in_rev-vdW-DF2": {"apart": {"HfI4*": "Hf to 2 Hf and 2 Si; I to 1 Hf (×3); I to 2 Hf", "SiCl3*": "Si to 1 Hf; Cl to 1 Hf (×2)", "HfI3*": "Hf to 3 Hf and 2 Si; I to 1 Hf (×3)", "SiCl3I*": "Si to 1 Si; Cl to 1 Hf (×2); I to 1 Hf"}, "along_the_path": {"before": {"eV_against_the_top_on_the_structures_mesh": -0.51, "parting_Hf1–I4_Å": 3.12, "forming_I4–Si7_Å": 3.77, "bonded": "Hf to 3 Hf and 2 Si; I to 1 Hf (×2); I to 2 Hf; Si to 1 Hf; Cl to 2 Hf"}, "top": {"eV_against_the_top_on_the_structures_mesh": 0.0, "parting_Hf1–I4_Å": 4.79, "forming_I4–Si7_Å": 2.94, "bonded": "Hf to 3 Hf and 2 Si; I to 1 Hf (×3); Si to 1 Hf; Cl to 2 Hf"}, "after": {"eV_against_the_top_on_the_structures_mesh": -0.02, "parting_Hf1–I4_Å": 5.1, "forming_I4–Si7_Å": 2.83, "bonded": "Hf to 3 Hf and 2 Si; I to 1 Hf (×3); Si to 1 Hf; Cl to 2 Hf"}}, "at_the_top": {"bonds_to_the_slab_Å": {"Hf1–Si(s)": [2.67, 2.76], "Hf1–Hf(s)": [3.5, 3.57, 3.59], "I2–Hf(s)": [2.96], "I3–Hf(s)": [2.94], "I4–Hf(s)": [3.02], "Si7–Hf(s)": [2.73], "Cl9–Hf(s)": [2.6, 2.95]}, "own_bonds_Å": {"Hf1–I2": 2.79, "Hf1–I3": 2.81, "Hf1–I5": 2.69, "I4–Si7": 2.94, "Cl6–Si7": 2.1, "Si7–Cl8": 2.1, "Si7–Cl9": 2.5}, "bader_charge_e": -1.01, "bader_charges_e": {"Hf1": 1.6, "I2": -0.48, "I3": -0.51, "I4": -0.42, "I5": -0.44, "Cl6": -0.74, "Si7": 1.39, "Cl8": -0.73, "Cl9": -0.68}, "work_function_eV": {"clean": 4.4, "with_it": 5.03}, "d_band_centre_of_the_bonded_atoms_when_clean_eV": 1.4, "largest_move_of_a_slab_atom_Å": 0.21, "wavenumbers_cm-1": "23i 27 31 33 39 40 44 46 57 63 67 92 95 98 100 104 115 124 148 152 166 180 185 205 251 467 478", "structure_Å": "Hf1 0.00 0.00 1.84; I2 2.36 -1.27 2.61; I3 -0.19 2.69 2.63; I4 -4.75 0.28 2.38; I5 -1.44 -0.96 3.90; Cl6 -7.62 2.67 3.25; Si7 -5.88 2.99 2.11; Cl8 -4.46 3.69 3.50; Cl9 -6.36 5.40 1.65; Si(s) 0.34 0.33 -0.88; Hf(s) -2.38 0.32 -0.83; Hf(s) 2.12 -1.77 -0.30; Hf(s) -0.26 2.84 -0.31; Si(s) -0.63 -1.73 -0.10; Hf(s) -5.41 1.66 -0.23; Hf(s) -4.80 4.95 -0.82; Hf(s) -7.79 6.27 -0.35"}}, "run_times": ["a search for a fragment's poses with the learned potential PET-MAD (53 atoms): 503 s on 16 vCPUs (AMD EPYC).", "a search for a step's saddles with the learned potential PET-MAD (57 atoms): 1,434 s on 16 vCPUs (AMD EPYC).", "rev-vdW-DF2 search for a saddle and its ends in our DFT code, with the learned potential PET-MAD choosing the steps (57 atoms): 271 s on 16 vCPUs (AMD EPYC).", "rev-vdW-DF2 relaxation of a slab in our DFT code (48 atoms): 69 s on 16 vCPUs (Intel Xeon).", "rev-vdW-DF2 single point on a slab in our DFT code, with a search for lower electronic states, 3 runs (48 to 57 atoms): 46 to 207 s each on 16 vCPUs (AMD EPYC).", "r²SCAN+rVV10 single point on a slab in our DFT code, with a search for lower electronic states, 2 runs (48 to 57 atoms): 94 to 129 s each on 16 vCPUs (AMD EPYC).", "optB88-vdW single point on a slab in our DFT code, with a search for lower electronic states, 2 runs (48 to 57 atoms): 47 to 55 s each on 16 vCPUs (Intel Xeon).", "RPBE single point on a slab in our DFT code, with a search for lower electronic states, 2 runs (48 to 57 atoms): 33 to 60 s each on 16 vCPUs (AMD EPYC).", "searches for saddles and their ends with a learned potential, and not DFT (57 atoms): 33 s on one shared H100.", "rev-vdW-DF2 force constants of an adsorbate by finite differences in our DFT code, 2 runs (57 atoms): 289 to 502 s each on 16 vCPUs (AMD EPYC, Intel Xeon)."]}